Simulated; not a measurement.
{"formula": "LaInO3", "space_group": "Pnma", "property": "relaxed structure and ground state", "method": {"name": "PBE", "program": "dft", "in_general": "The crystal is relaxed with density functional theory in a plane-wave PAW code, using PBE, a GGA functional, with spin. DFT starts from a learned potential's guess (PET-MAD or PET-OMat) where that lies near the starting structure, and from the starting structure too where the guess goes far. A few collinear magnetic orders are tried wherever a moment survives, and the relaxation keeps the starting symmetry unless such an order lowers it. All this is at 0 K, for perfectly ordered crystals, without zero-point energy, spin–orbit coupling, a Hubbard U or long-range dispersion forces."}, "values": {"volume_Å3_per_atom": 14.47, "density_g_per_cm3": 6.93, "formation_energy_eV_per_atom": -2.481, "band_gap_eV": 2.73, "least_direct_gap_eV": 2.73, "magnetic_order": "none"}, "structure": {"cell": {"a": 6.007, "b": 8.346, "c": 5.771}, "sites": [["La", "4c", 0.0551, 0.25, 0.483], ["In", "4a", 0, 0, 0], ["O", "4c", 0.4502, 0.25, 0.6189], ["O", "8d", 0.1974, 0.5631, 0.6951]], "relaxed_in": "PBE", "starting_structure": "a measured one from the Crystallography Open Database", "before_relaxation": {"space_group": "Pnma", "cell": {"a": 5.94, "b": 8.216, "c": 5.723}, "sites": [["La", "4c", 0.0551, 0.25, 0.4831], ["In", "4a", 0, 0, 0], ["O", "4c", 0.471, 0.25, 0.615], ["O", "8d", 0.209, 0.5623, 0.692]]}}, "measured": ["Measured at 295 K: a = 5.940 Å, b = 8.216 Å and c = 5.723 Å (Park et al., Acta Crystallographica C, 2003; COD 2013696). The relaxed volume is 3.6% larger. In the measured cell, the relaxed fractional coordinates put every atom within 0.13 Å of its measured place."], "notes_on_the_results": {"notes": ["Relaxed LaInO₃: space group Pnma, 20 atoms in the primitive cell, 14.47 Å³ per atom, 6.93 g/cm³", "Neighbours: La has 8 O at 2.38 to 3.01 Å [1 more O at 3.53 Å]. In has 6 O (2 at 2.19, 2 at 2.20 and 2 at 2.22 Å) [InO₆ octahedron]. O1 has 2 In at 2.22 Å and 2 La at 2.38 and 2.50 Å. O2 has 2 In at 2.19 and 2.20 Å and 3 La (1 at 2.41, 1 at 2.72 and 1 at 3.01 Å). The shortest La–In distance is 3.39 Å.", "Formation energy: −2.481 eV per atom, from double hcp La (space group P6_3/mmc), tetragonal In (space group I4/mmm) and O₂ molecules.", "Magnetism: no moments survive from a start with parallel spins.", "Band gap (PBE): 2.73 eV, direct, at Γ."]}, "run_times": {"this_calculation": ["PBE single point, 2 runs (20 atoms): 10 s (36 k-points, spin-polarised) and 16 s (144 k-points) on 4 vCPUs (AMD EPYC).", "PBE relaxation (20 atoms, 36 k-points, 6 steps): 12 s on 4 vCPUs (AMD EPYC).", "PBE single point with band energies (20 atoms, 36 k-points, bands at 72 k-points): 7 s on 16 vCPUs (AMD EPYC).", "PBE single point with band energies (20 atoms, 36 k-points, bands at 4 k-points): 8 s on 4 vCPUs (AMD EPYC).", "Together these used 4.9 vCPU-minutes."]}}